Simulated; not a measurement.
{"formula": "ZnAl2GeN4", "space_group": "I-42m", "property": "point defect", "of": {"defect": "C on N's site"}, "method": {"name": "DD-RSH-CAM supercell at one k-point, with the atoms held where r²SCAN left them after a search in PBEsol, and corrected for its size", "program": "VASP 6.6.1, with our DFT code for the band gap and the permittivities, and pydefect 0.10.1 for the correction", "known_error": "Four deep acceptors' levels were 0.4 to 1.2 eV deeper than measured."}, "notes": ["Charges from +3 to −1 were calculated, in a supercell of 80 atoms whose images lie 9.8 Å apart. There, at one mean-value k-point, away from Γ, VASP relaxed 17 defect structures with PBEsol, and then, with r²SCAN, the best at each charge that the defect held. A relaxation stops, often at its first step in the second functional, once it is predicted to gain under 4 meV more in the first or 8 meV in the second, and that gain is counted. One that runs out of steps may have up to 50 meV left. The size correction (after Kumagai and Oba) uses a static permittivity of 8.8 to 9.0 by axis.", "Each charge's spin was chosen at a k-point that splits degenerate levels, and in PBEsol unless another came close there, so a higher one may be the true one. Only the nearest neighbours are listed, so longer bonds may be left out.", "The remaining notes are on the crystal's structure and ground state.", "The gap in r²SCAN is typically 20 to 30% too narrow, by our tests."], "caution": "Some of these results are doubtful; see the notes after them.", "structure": {"cell": {"a": 4.462, "c": 8.725}, "sites": [["Zn", "2a", 0, 0, 0], ["Al", "4d", 0, 0.5, 0.25], ["Ge", "2b", 0, 0, 0.5], ["N", "8i", 0.2334, 0.2334, 0.3693]], "relaxed_in": "r²SCAN", "starting_structure": "a calculated one from the Alexandria database"}, "values": {"host_band_gap_eV": 4.88, "stable_charges": [3, 2, 0, -1], "transition_levels": [{"charges": "+3/+2", "above_valence_band_eV": 0.29, "below_conduction_band_eV": 4.59}, {"charges": "+2/0", "above_valence_band_eV": 0.94, "below_conduction_band_eV": 3.94}, {"charges": "0/-1", "above_valence_band_eV": 2.31, "below_conduction_band_eV": 2.57}]}, "ground_state": {"method": "r²SCAN", "program": "our DFT code", "energy_above_hull_meV_per_atom": 9, "magnetic_order": "none"}, "notes_on_the_results": {"notes": ["VASP then ran DD-RSH-CAM on six of the defect's structures and on the perfect cell, with the atoms held. Those are the states that were stable in r²SCAN or might become so, and the hybrid hasn't tested any other charge. The valence-band top is the perfect cell's highest level, moved by r²SCAN's step from its k-point to the true top, and the gap of 4.9 eV is DD-RSH-CAM's by our DFT code. DD-RSH-CAM's share of exact exchange falls from 100% at short range to 21% at long range, which is the inverse of the crystal's electronic permittivity, and is half way between at 0.3 Å.", "As the Fermi level rises through the gap, the defect's charge goes from +3 to +2, then 0, then −1. (+3/+2) lies 0.29 eV above the valence-band top and 4.59 eV below the conduction-band bottom. (+2/0) lies 0.94 eV above the valence-band top and 3.94 eV below the conduction-band bottom. It takes more than one electron at once (negative U), and there the charge +1 lies 0.19 eV higher. (0/−1) lies 2.31 eV above the valence-band top and 2.57 eV below the conduction-band bottom.", "Counting from the valence-band top, the study from r²SCAN's energies, in HSE06's gap of 4.2 eV, has (+2/+1) at 0.06 eV; (+1/0) at 0.63 eV; (0/−1) at 1.90 eV. That puts (+2/+1) 4.17 eV, (+1/0) 3.60 eV and (0/−1) 2.33 eV below HSE06's conduction-band bottom.", "At a charge of −1, it has 1 Ge at 1.86 Å, 2 Al at 1.91 Å and 1 Zn at 1.97 Å, where N had 1 Ge at 1.86 Å, 2 Al at 1.89 Å and 1 Zn at 2.03 Å. At a charge of 0, with one unpaired electron and 50% of the atoms' spin on one C, it has 1 Ge at 1.89 Å, 2 Al at 1.96 Å and 1 Zn at 2.09 Å, where N had 1 Ge at 1.86 Å, 2 Al at 1.89 Å and 1 Zn at 2.03 Å. At a charge of +2, with one unpaired electron and 50% of the atoms' spin on one C, it has 1 N at 1.50 Å, 1 Ge at 1.88 Å and 1 Al at 2.08 Å, where N had 1 Ge at 1.86 Å, 2 Al at 1.89 Å and 1 Zn at 2.03 Å (of which 1 Zn is now 3.10 Å away and 1 Al is now 2.09 Å away), and lies 0.9 Å off the site. At a charge of +3, with two unpaired electrons and 62% of the atoms' spin on one C and one N, it has 1 N at 1.39 Å and 1 Ge at 1.97 Å, where N had 1 Ge at 1.86 Å, 2 Al at 1.89 Å and 1 Zn at 2.03 Å (of which 1 Zn is now 3.27 Å away and 2 Al are now 2.15 Å away), and lies 1.0 Å off the site, and one N atom has moved 0.7 Å towards the defect's site.", "At a charge of +1, DD-RSH-CAM leaves a force of 1.1 eV/Å, net of any in the perfect cell, on an atom of a localised state that misses being stable by 0.19 eV, so that state might gain up to some tenths of an eV by relaxing.", "That near the valence-band top, and at so high a charge, (+3/+2) may not lie in the gap at all, given the error of the correction for the cell's size."]}, "run_times": {"this_property": ["Our DFT code, r²SCAN DFPT permittivity and Born charges with their ground state (8 atoms, 5×5×5 k-mesh, further k-points of its own for the field's response): 11 s on 4 vCPUs (Intel Xeon Platinum 8375C).", "Our DFT code, RPA@r²SCAN dielectric matrix at one q-point with its ground state (8 atoms, 9 k-points, 779 empty bands, 150 eV screening cutoff): 17 s on 4 vCPUs (Intel Xeon).", "Our DFT code, DD-RSH-CAM single point (8 atoms, 75 k-points): 7 s on 16 vCPUs (AMD EPYC).", "Our DFT code, r²SCAN single point (8 atoms, 5×5×5 k-mesh): 6 s on 4 vCPUs (Intel Xeon Platinum 8259CL).", "Our DFT code, HSE06 single point (8 atoms, 75 k-points): 10 s on 16 vCPUs (AMD EPYC).", "Our DFT code, r²SCAN single point with band energies (8 atoms, 245 k-points, bands at 4 k-points): 5 s on 4 vCPUs (Intel Xeon 6975P-C).", "Our DFT code, r²SCAN DFPT Γ-point phonons, permittivity and Born charges with their ground state (8 atoms, 5×5×5 k-mesh, further k-points of its own for the field's response): 36 s on 4 vCPUs (Intel Xeon Platinum 8375C).", "pydefect, finite-size charge corrections, 28 runs: 2 to 3 s each on 4 vCPUs, summing to 64 s.", "Its runs, timed or not, include those on the perfect crystal, and the semilocal search for the defect's structures."]}}